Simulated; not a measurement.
{"step": "Mo((CH3)3CN)2(HN(CH3)2)N* → Mo((CH3)3CN)2N* + HN(CH3)2*", "face": "β-Mo₂N(001)", "about": "Part of a network of reactions for the thermal atomic layer deposition of Mo2N on itself. The slab was cut from the crystal at rev-vdW-DF2's lattice (a = 4.244, c = 7.987 Å), and is 10.3 Å thick, with its lowest 67% of atoms held and Mo and N outermost. In rev-vdW-DF2 it had the lowest surface energy of 12 endings with the film's own formula, of 8 low-index faces that aren't polar, each in its smallest cell. In rev-vdW-DF2's tests of this slab with Cl, CO and an adatom, a finer k-mesh than the energies' moved an energy of adsorption by up to 0.03 eV (1.3%), a wider cell (where the site was the same) by 0.01 eV (0.4%), and more held layers by 0.01 eV (0.6%), where the percentages are of those energies' mean size. In rev-vdW-DF2 3.5% of the bulk crystal's phonon modes are imaginary, down to 125i cm⁻¹, so it may distort, though this slab didn't. By that functional's static energies this ending would take up more N wherever the film is stable, so a lone fragment here binds to a face that would probably be partly covered. Vibrations are taken on a rigid slab, so by the reduced mass the stretch of a bond to one of its N, other than H's, can be a quarter or more too low. The film is taken to be this form of the crystal, though it may grow in another, or be amorphous.", "method": "Plane-wave PAW DFT in our DFT code. rev-vdW-DF2 made the structures and vibrations, from starts that learned potentials proposed, and r²SCAN+rVV10, optB88-vdW and RPBE are single points on those structures. optB88-vdW is close kin to rev-vdW-DF2, so their agreement shows little, and RPBE has no dispersion, so it binds large fragments too weakly. A star marks what is adsorbed. Each fragment is alone in its cell on a clean face, where a film that grows is crowded and rough. Energies are electronic, with no zero-point energy unless they say so. The slab is Mo108N54, with its lowest 108 atoms held, in a cell of 1.62 nm² by 27.5 Å, with a dipole correction. Its k-mesh is 2×2 shifted for structures and 2×2 shifted for energies, which are extrapolated from a Gaussian smearing of 0.2 eV. Each energy had a search for lower electronic states. rev-vdW-DF2's also tested for a magnet, and the other methods have spin only where it found one. Wavenumbers are with the slab held still, so by the reduced mass the stretch of a bond to one of its atoms is too low, by up to about half where that atom is much the lighter. Reactants and products are each at their lowest found, and apart, from runs that aren't among those timed here. Atoms count as bonded within 1.22 times the sum of their covalent radii plus 0.1 Å, and hollows of different stacking aren't told apart.", "search": "The learned potential PET-MAD began 18 scans and 40 guesses with the bonds half made, and refined the lowest, which it also tried at 24 other places. Another learned potential climbed from 32 copies of the lowest tops. DFT tried 3 of the lowest paths, and a lower one may exist. Moves between sites and conformers are taken to be faster than the step. One calculator jumped between all these structures, which is the likely cause of any warning on its trajectory's energy.", "known_errors": ["Against 15 barriers of small molecules on Ru, Rh, Ir and NiAl, derived from measurements (three are those of functionals that match molecular beams, one of them RPBE), the mean absolute error was 0.41 eV (46% of the mean size) in rev-vdW-DF2, 0.50 (55%) in r²SCAN+rVV10, 0.35 (39%) in optB88-vdW and 0.16 (18%) in RPBE. On average rev-vdW-DF2 put the 7 from the gas 0.56 eV (77%) too low, the 5 splittings on the surface 0.29 eV (31%) too low and the 3 recombinations 0.28 eV (22%) too high. In rev-vdW-DF2, 29 differences between them of over 0.2 eV (0.87 on average) were 58% off, and 86% had the right sign. So rev-vdW-DF2 missed our pass mark (0.2 eV and 25%, with differences under 50% off and 85% right in sign). RPBE met it. Trends between faces are barely tested. No measured case had a halogen, a precursor or a large ligand, or was on Mo or a silicide.", "In all 26 whole reactions that were checked against tabulated enthalpies (of metal halides, carbonyls and RuO₄), all four methods put the way from the gaseous precursor to the film too far uphill, by a mean 1.6 to 1.9 eV a molecule (47% to 57% of the mean size). Their spread doesn't show this error, and how it's shared among the steps is unknown.", "A random 162 steps were searched again on PET-MAD alone, about three times as hard and from another seed. In rev-vdW-DF2 its top was over 0.1 eV lower (about 14% of a typical barrier) in 24, and that much higher in 11. Only 10 of the lower ones were converged saddles that lead to the products, and those were at most 0.5 eV lower.", "As a test of the program alone, VASP made r²SCAN+rVV10 single points on the same structures for 1099 steps of smaller fragments without spin. Its barriers differed from our DFT code's by a mean 0.004 eV (0.6% of their mean size), and by at most 0.03."], "outcome": "The top is a saddle that was converged on DFT's forces, with a negative curvature along its mode. DFT relaxations from its two sides gave the structures before and after it. Those could stop at 0.05 eV/Å, so either may be a shelf and no true minimum.", "top_above_the_reactants_eV": {"rev-vdW-DF2": 0.27, "r²SCAN+rVV10": 0.23, "optB88-vdW": 0.21, "RPBE": 0.4, "range": "0.19 eV, 68% of their mean size (0.06 eV without RPBE)"}, "reaction_energy_eV": {"rev-vdW-DF2": -0.75, "r²SCAN+rVV10": -0.8, "optB88-vdW": -0.72, "RPBE": -0.83, "range": "0.11 eV, 14% of their mean size (0.08 eV without RPBE)", "signs": "agree"}, "rates": {"about": "By transition-state theory, at kT/h over the highest in free energy of the top and the two sides, with no tunnelling, diffusion or count of equivalent paths. Where two fragments meet, a constant is per site, and is to be multiplied by both coverages. The adsorbate's atoms vibrate harmonically on a rigid slab, with imaginary modes and those under 50 cm⁻¹ raised to that, which understates the entropy of what is loosely bound.", "°C": [200, 300, 400], "forward": {"rev-vdW-DF2_zero_point_change_to_the_top_eV": -0.03, "rev-vdW-DF2_prefactor_over_the_top_at_300_°C_per_s": "1.1e+12", "log10_rate_constant_per_s": {"rev-vdW-DF2": [9.4, 9.9, 10.2], "r²SCAN+rVV10": [9.9, 10.3, 10.5], "optB88-vdW": [10.0, 10.4, 10.6], "RPBE": [8.1, 8.8, 9.3], "range": [1.9, 1.6, 1.3], "range_without_RPBE": [0.6, 0.5, 0.4]}}, "backward": {"rev-vdW-DF2_zero_point_change_to_the_top_eV": -0.03, "rev-vdW-DF2_prefactor_over_the_top_at_300_°C_per_s": "6.8e+11", "log10_rate_constant_per_s": {"rev-vdW-DF2": [1.3, 3.2, 4.5], "r²SCAN+rVV10": [1.2, 3.0, 4.4], "optB88-vdW": [2.2, 3.9, 5.1], "RPBE": [-0.8, 1.4, 2.9], "range": [3.0, 2.5, 2.2], "range_without_RPBE": [1.0, 0.9, 0.7]}}}, "in_rev-vdW-DF2": {"apart": {"Mo((CH3)3CN)2(HN(CH3)2)N*": "Mo to 4 Mo; H to 1 Mo; N to 1 Mo (×2); N to 2 Mo", "Mo((CH3)3CN)2N*": "Mo to 4 Mo and 1 N; N to 1 Mo (×2); N to 2 Mo", "HN(CH3)2*": "N to 1 Mo"}, "along_the_path": {"before": {"eV_against_the_top_on_the_structures_mesh": -0.08, "parting_Mo1–N34_Å": 2.36, "bonded": "Mo to 4 Mo; N to 1 Mo (×3)"}, "top": {"eV_against_the_top_on_the_structures_mesh": 0.0, "parting_Mo1–N34_Å": 2.56, "bonded": "Mo to 4 Mo; N to 1 Mo (×3)"}, "after": {"eV_against_the_top_on_the_structures_mesh": -0.44, "parting_Mo1–N34_Å": 3.27, "bonded": "Mo to 4 Mo; N to 1 Mo (×4)"}}, "at_the_top": {"bonds_to_the_slab_Å": {"Mo1–Mo(s)": [2.69, 2.76, 2.77, 2.95], "N15–Mo(s)": [1.97], "N29–Mo(s)": [2.05], "N40–Mo(s)": [1.8]}, "own_bonds_Å": {"C2–C6": 1.54, "C6–C7": 1.54, "C6–C11": 1.54, "Mo1–N15": 1.94, "C6–N15": 1.47, "C16–C20": 1.54, "C20–C21": 1.54, "C20–C25": 1.54, "Mo1–N29": 1.98, "C20–N29": 1.47, "Mo1–N34": 2.56, "C30–N34": 1.48, "N34–C36": 1.48, "Mo1–N40": 2.02}, "bader_charge_e": -1.44, "bader_charges_e": {"Mo1": 1.29, "C2": 0.0, "C6": 0.38, "C7": 0.02, "C11": -0.01, "N15": -1.1, "C16": -0.0, "C20": 0.39, "C21": 0.02, "C25": -0.01, "N29": -1.14, "C30": 0.29, "N34": -0.99, "C36": 0.28, "N40": -1.06}, "work_function_eV": {"clean": 4.16, "with_it": 3.21}, "d_band_centre_of_the_bonded_atoms_when_clean_eV": -0.31, "largest_move_of_a_slab_atom_Å": 0.46, "wavenumbers_cm-1": "97i 61 72 76 84 89 100 118 124 133 146 146 189 198 212 219 223 231 240 256 260 263 269 272 289 299 309 316 325 335 357 373 393 403 416 440 480 501 515 522 555 635 716 766 770 844 863 870 874 894 917 923 961 969 971 978 979 988 1004 1008 1035 1103 1135 1152 1174 1175 1180 1186 1192 1238 1273 1277 1295 1326 1339 1346 1352 1364 1387 1401 1405 1416 1418 1420 1425 1428 1428 1432 1433 1435 1440 1444 1450 1463 1468 2741 2743 2780 2883 2890 2893 2936 2937 2939 2946 2960 2961 2964 2969 2994 2998 3007 3011 3018 3022 3028 3029 3031 3062 3213", "structure_Å": "Mo1 0.00 0.00 1.77; C2 0.91 2.00 4.18; H3 0.08 1.34 4.49; H4 1.80 1.38 3.98; H5 1.13 2.67 5.03; C6 0.53 2.82 2.94; C7 -0.65 3.76 3.26; H8 -1.52 3.19 3.60; H9 -0.93 4.33 2.35; H10 -0.37 4.49 4.04; C11 1.76 3.66 2.54; H12 2.11 4.28 3.37; H13 1.46 4.37 1.73; H14 2.59 3.00 2.22; N15 0.14 1.94 1.83; C16 -4.08 -1.20 2.77; H17 -4.53 -1.20 1.75; H18 -3.62 -2.18 2.97; H19 -4.92 -1.06 3.47; C20 -3.06 -0.05 2.87; C21 -2.50 -0.03 4.30; H22 -1.91 -0.94 4.49; H23 -3.31 0.02 5.04; H24 -1.85 0.85 4.44; C25 -3.81 1.28 2.62; H26 -3.10 2.10 2.43; H27 -4.50 1.14 1.76; H28 -4.46 1.56 3.46; N29 -1.97 -0.19 1.90; C30 1.50 -3.04 2.94; H31 1.55 -3.45 3.97; H32 2.31 -2.31 2.78; H33 1.61 -3.88 2.23; N34 0.20 -2.38 2.69; H35 0.08 -1.71 3.47; C36 -0.91 -3.36 2.84; H37 -1.85 -2.87 2.58; H38 -0.73 -4.19 2.14; H39 -0.96 -3.77 3.86; N40 2.00 -0.19 1.90; Mo(s) 2.20 -0.19 0.11; Mo(s) -1.99 -0.15 -0.15; Mo(s) 0.12 -2.14 -0.25; Mo(s) 0.14 1.89 -0.13"}}, "notes": ["Whatever has over nine atoms other than H is in a wider cell than the rest. Each energy is taken against its own cell's clean slab."], "doubts": ["Some of these results are doubtful; see the notes after them."], "notes_on_the_results": {"doubts": ["Mo((CH3)3CN)2(HN(CH3)2)N* had the program's warning on its electronic state: density in vacuum.", "Mo((CH3)3CN)2N* had the program's warning on its electronic state: density in vacuum.", "The top had the program's warning on its electronic state: density in vacuum."]}, "run_times": ["a search for a fragment's poses with the learned potential PET-MAD (202 atoms): 2,592 s on 16 vCPUs (AMD EPYC).", "a search for a step's saddles with the learned potential PET-MAD (202 atoms): 2,656 s on 16 vCPUs (Intel Xeon).", "rev-vdW-DF2 search for a saddle and its ends in our DFT code, with the learned potential PET-MAD choosing the steps, 2 runs (202 atoms): 2,013 to 5,091 s each on 16 vCPUs (AMD EPYC, Intel Xeon).", "rev-vdW-DF2 relaxation of a slab in our DFT code (162 atoms): 446 s on 16 vCPUs (Intel Xeon).", "rev-vdW-DF2 single point on a slab in our DFT code, with a search for lower electronic states, 3 runs (162 to 202 atoms): 73 to 1,452 s each on 16 vCPUs (AMD EPYC, Intel Xeon).", "r²SCAN+rVV10 single point on a slab in our DFT code, with a search for lower electronic states, 2 runs (162 to 202 atoms): 229 to 452 s each on 16 vCPUs (AMD EPYC).", "optB88-vdW single point on a slab in our DFT code, with a search for lower electronic states, 2 runs (162 to 202 atoms): 88 to 246 s each on 16 vCPUs (Intel Xeon).", "RPBE single point on a slab in our DFT code, with a search for lower electronic states, 2 runs (162 to 202 atoms): 68 to 130 s each on 16 vCPUs (AMD EPYC, Intel Xeon).", "searches for saddles and their ends with a learned potential, and not DFT (202 atoms): 35 s on one shared H100.", "rev-vdW-DF2 force constants of an adsorbate by finite differences in our DFT code, 7 runs (202 atoms): 1,535 to 3,733 s each on 16 vCPUs (AMD EPYC, Intel Xeon)."]}